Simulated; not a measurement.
{"formula": "C4H5N3O5", "space_group": "Cmc2_1", "property": "relaxed structure and formation energy", "method": {"name": "r²SCAN+rVV10", "program": "dft", "known_error": "On molecular and organic crystals with hydrogen in our tests, none with a Hubbard U, it put 14 formation energies 0.1 eV per atom below their measured enthalpies, and made volumes 5% too small, on average. Its competing phases and elements may have used any of our builds. Put on one zero, their energies agreed within 0.13 meV per atom in nine of ten, but about one magnetic run in fifty ended in another state."}, "notes": ["The hull is built from a list of measured and predicted phases of these elements, in the same method. Most of those were relaxed by a learned potential and then loosely by DFT, which in a few left the potential's cell as it was.", "The formation energy leaves out zero-point energy, which matters with so much hydrogen, and in our tests those of compounds rich in N–H bonds lay 0.06 to 0.19 eV per atom below their measured enthalpies.", "The cohesive energy is relative to free atoms, and not to free molecules.", "An organic compound can lie far above the hull and still keep, since its bonds change only over high barriers.", "The groups are judged by their atoms' distances, and leave out bonds to metals.", "A label such as C1 counts that element's sites, in the structure's order.", "The formation energy is relative to graphite, H₂ molecules, O₂ molecules and N₂ molecules.", "In a crystal of molecules, the gap in r²SCAN+rVV10 was typically 35 to 45% narrower than by G₀W₀ in our tests."], "structure": {"cell": {"a": 5.858, "b": 14.132, "c": 7.52}, "sites": [["C", "4a", 0, 0.0701, 0], ["C", "4a", 0, 0.2158, 0.1756], ["C", "4a", 0, 0.2208, 0.8375], ["C", "4a", 0, 0.2706, 0.0094], ["H", "4a", 0, 0.0811, 0.2734], ["H", "4a", 0, 0.088, 0.7283], ["H", "4a", 0, 0.3642, 0.4059], ["H", "4a", 0, 0.3882, 0.607], ["H", "4a", 0, 0.4827, 0.9343], ["O", "4a", 0, 0.0169, 0.497], ["O", "4a", 0, 0.2501, 0.3247], ["O", "4a", 0, 0.259, 0.6925], ["O", "4a", 0, 0.4143, 0.8878], ["O", "4a", 0, 0.4174, 0.49], ["N", "4a", 0, 0.1192, 0.1569], ["N", "4a", 0, 0.1231, 0.8476], ["N", "4a", 0, 0.3617, 0.0329]], "relaxed_in": "r²SCAN+rVV10", "before_relaxation": {"source": "a measured one from the Crystallography Open Database", "space_group": "Cmc2_1", "cell": {"a": 6.075, "b": 14.343, "c": 7.529}, "sites": [["C", "4a", 0, 0.0709, 0], ["C", "4a", 0, 0.2156, 0.1764], ["C", "4a", 0, 0.2193, 0.8362], ["C", "4a", 0, 0.2693, 0.0089], ["H", "4a", 0, 0.084, 0.2553], ["H", "4a", 0, 0.096, 0.7603], ["H", "4a", 0, 0.374, 0.4153], ["H", "4a", 0, 0.396, 0.6003], ["H", "4a", 0, 0.474, 0.9353], ["O", "4a", 0, 0.0144, 0.4983], ["O", "4a", 0, 0.2493, 0.3236], ["O", "4a", 0, 0.2569, 0.6924], ["O", "4a", 0, 0.4112, 0.8848], ["O", "4a", 0, 0.4196, 0.4896], ["N", "4a", 0, 0.1195, 0.1579], ["N", "4a", 0, 0.1231, 0.8481], ["N", "4a", 0, 0.3585, 0.0332]]}}, "values": {"formation_energy_eV_per_atom": -0.618, "energy_above_hull_meV_per_atom": 207, "cohesive_energy_eV_per_atom": 4.8, "band_gap_eV": 2.4, "gap_is_direct": false, "least_direct_gap_eV": 2.43, "density_g_per_cm3": 1.87, "volume_Å3_per_atom": 9.15, "magnetic_order": "none", "covalent_groups_of_non_metals_per_formula_unit": {"C4H3N3O4": 1, "H2O": 1}, "dimensions_of_bonding": 0, "is_polar": true, "nearest_neighbours_Å": {"H–O": 0.97, "H–N": 1.03, "C–O": 1.22, "C–N": 1.3}, "neighbours": {"C1": "1 O at 1.23 Å and 2 N at 1.37 Å", "C2 and C3": "1 O at 1.22 Å, 1 N at 1.37 to 1.38 Å and 1 C at 1.47 Å", "C4": "1 N at 1.30 Å and 2 C at 1.47 Å", "H1": "1 N at 1.03 Å, facing 1 O at 1.91 Å (N–H···O 177°)", "H2": "1 N at 1.03 Å, facing 1 O at 2.01 Å (N–H···O 179°)", "H3": "1 O at 0.98 Å, facing 1 O at 1.72 Å (O–H···O 161°)", "H4": "1 O at 0.97 Å, facing 1 O at 1.94 Å (O–H···O 134°)", "H5": "1 O at 1.03 Å, facing 1 O at 1.47 Å (O–H···O 177°)", "O1, O2 and O3": "1 C at 1.22 to 1.23 Å", "O4": "1 H at 1.03 Å and 1 N at 1.32 Å", "O5": "2 H at 0.97 and 0.98 Å (105° apart)", "N1 and N2": "1 H at 1.03 Å and 2 C at 1.37 to 1.38 Å (C–N–C 126°)", "N3": "1 C at 1.30 Å and 1 O at 1.32 Å (C–N–O 116°)"}, "lowest_mixture_of_other_formulas": [{"formula": "C3H3O3N3", "space_group": "C2/c", "share_of_atoms": 0.588, "formation_energy_eV_per_atom": -0.711, "structure_is_from": "the Materials Project"}, {"formula": "NH4HCO3", "space_group": "Pccn", "share_of_atoms": 0.294, "formation_energy_eV_per_atom": -0.965, "structure_is_from": "the Materials Project"}, {"formula": "CO2", "space_group": "Pa-3", "share_of_atoms": 0.088, "formation_energy_eV_per_atom": -1.384, "structure_is_from": "the Materials Project"}, {"formula": "C", "share_of_atoms": 0.029}], "energy_above_that_mixture_meV_per_atom": 207}, "measured": ["Measured at 150 K: a = 6.075 Å, b = 14.343 Å and c = 7.529 Å (Nichol and Clegg, Acta Crystallographica E, 2005; COD 2207159). The relaxed volume is 5.1% smaller. In the measured cell, the relaxed fractional coordinates put every atom but H within 0.05 Å of its measured place, and every H within 0.27 Å. A measured place of H is often rough, above all where it was found with X-rays, which hardly see H and put it too near the atom that it is bonded to.", "Measured: volume 9.65 Å³/atom (150 K, diffraction)."], "notes_on_the_results": {"notes": ["DFT reaches this structure both by itself and after a learned potential has taken the relaxation's first steps. No distortion of lower symmetry was looked for, except any that an order of spins or orbitals brings, so the crystal may be unstable against one.", "Its volume ends 5% smaller than in the measured structure from which it began. The calculation leaves out thermal and zero-point expansion.", "The strongest bonds, judged by their lengths, form separate C₄H₃O₄N₃ and H₂O groups, and the shortest contact between those is H–O at 1.47 Å. Between atoms other than H it is O–O at 2.50 Å.", "Learned potentials relaxed some other structures of this formula and put them higher, and DFT didn't calculate them. The nearest is in space group P-1, and is estimated to lie about 110 meV per atom higher.", "The relaxed crystal is itself among the listed phases, and the Materials Project or the COD lists a sample in its space group.", "No moments survive from a start with parallel spins.", "The band gap is indirect, from Γ to the zone-boundary point k = (0, 1, 0). The least direct gap lies at Γ. Here k is in the reciprocal axes of the conventional cell."]}, "run_times": {"relaxation_and_ground_state": ["The learned potential PET-MAD, first guess at the structure, which DFT may not use (34 atoms): 48 s on 4 vCPUs (AMD EPYC).", "r²SCAN+rVV10 single point, 2 runs (34 atoms, 36 k-points, spin-polarised): 11 to 12 s each on 16 vCPUs (AMD EPYC).", "r²SCAN+rVV10 relaxation, 4 runs (34 atoms): from 12 s (24 k-points, 5 steps) to 23 s (120 k-points, 2 steps) on 16 vCPUs (AMD EPYC), summing to 71 s.", "r²SCAN+rVV10 single point with band energies, 2 runs (34 atoms, 36 k-points): 11 s (bands at 8 k-points) and 17 s (bands at 48 k-points) on 16 vCPUs (AMD EPYC).", "Together these used 36 vCPU-minutes."]}}